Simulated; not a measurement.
{"material": "amorphous SiO₂/largely crystalline HfO₂ with an oxide layer of Ho, at 3.6×10¹⁴ cations/cm²", "family": "thinner and thicker dipole layers between amorphous silica and largely crystalline hafnia", "design": {"dopant": "Ho", "codopant": null, "share": 50, "cations": 4}, "added_cations_1e14_per_cm2": {"Ho": 3.63}, "method": "Learned potentials made this structure. NEP89 quenched the two films, and PET-MAD relaxed them, and then, with every mass set to 25 u, melted the middle of the stack at 5000 K, held it at 3200 K for 4.5 ps, cooled it to 1400 K in 9 ps and then to 100 K, and relaxed it. r²SCAN in our DFT code at 500 eV (PAW, Γ point, dipole correction) then relaxed it for up to 12 steps, towards 0.12 eV/Å. Atoms tagged 0 stayed where the potentials put them, and those tagged 2 moved as one body. The undoped stacks' and crystalline oxides' values were calculated beforehand in our DFT code, with the same PAW files. A threshold shift is the vacuum step of a blank, which is the same stack with a layer of HfO₂, less this stack's. The learned potential is poor for open 4f shells, so it melted Y in place of Ho, and only the DFT relaxation tells the two apart. There Ho is trivalent, with its 4f electrons held in the core, so their levels are left out of the gap. The blank's layer has as many cations as this one. What HSE06 adds to the blank is taken from a blank with eight. No cell was tested for whether bonds still join the silica to the hafnia.", "check_against_measurements": "At this dose the method failed its check. With La, Al and Y, mean shifts from the blank were 0.165 V off, where predicting no shift gives 0.166, though the three came out in the measured order. From the stack with no layer, which wasn't the check's zero, they were 0.05 V off. The measured values were interpolated or scaled from other doses, and the other elements and quantities are unchecked at this one. No measured shift was compared for Ho.", "limits": "There is no silicon channel, gate metal or fixed charge, and the layer was put at the interface by hand. The potentials have no explicit long-range electrostatics. PET-MAD's energies favour large dipoles more than r²SCAN's do, so it probably exaggerates differences between layers. The slab's free faces can set its gap. The melt's height is fixed by an assumed volume for each oxide, which the added thickness mostly repeats.", "note": "This is one small glass. Its step scatters from glass to glass by 0.6 to 1.2 V, depending on the layer, so only the mean of many is a prediction. A state's shares are as our DFT code divides it among the atoms, and another division would give other shares.", "caution": "Some of these results are doubtful; see the notes after them.", "zero_of_the_shifts": "The blank only adds HfO₂ to HfO₂, which should shift nothing, yet its vacuum step lies 0.21 ± 0.05 V from that of the stack with no layer, for an unknown cause. So the zero of these shifts is unsure by about that much, and those from the blank were mostly more negative than the measured ones. This layer's mean shift is negative from the blank and positive from the stack with no layer, so the calculation doesn't show which way it moves a threshold.", "threshold_shift_of_all_cells_V": {"mean": -0.063, "standard_error": 0.062, "cells": 128, "mean_from_the_stack_with_no_layer": 0.15}, "r2SCAN": {"vacuum_step_hafnia_less_silica_eV": -1.264, "slab_gap_eV": 4.233, "highest_filled_state_shares": {"Si": 0.0, "O": 0.95, "Hf": 0.05, "Ho": 0.0}, "lowest_empty_state_shares": {"Si": 0.0, "O": 0.46, "Hf": 0.54, "Ho": 0.0}, "threshold_shift_V": -0.295, "largest_force_left_eV_per_angstrom": 0.066, "dopants": {"Ho": {"effective_coordination_number": 4.73, "oxygen_bond_angstrom": 2.209, "share_of_its_oxygens_on_Si": 0.47, "share_of_its_oxygens_on_Hf": 0.65}}, "Si_O_Si_bridges": 42, "oxygens_on_one_Si": 12, "O_O_bonds": 0}, "structure_from_the_learned_potentials": {"cell_angstrom": [10.5, 10.5, 28.0], "elements": "Si O Si O Si O Si Si O O O Si O Si O O O Si O O O O Si O Si O O O O Si O O O O O O Si Si Si Si Si O O O O O Si O O O O O O O O O Si O O O Si Si O O O Si O Si O O Si Si O O Hf Hf O O Hf O Hf O O O O Hf Hf O Hf O Hf O O Hf O O O O O Hf O Hf O O O O Hf O O O O Hf O O Hf O O Hf Hf O O Hf O Hf Hf O Hf O O O Hf O O O Hf O O O O O O Hf Hf O O O O Ho O Ho O Ho Ho O", "tags": "0101000011111101111111011001100100101110100001111000001000010100110100101212211221211221122211122111212111112212111122111222121212212212221212221111111111", "positions_angstrom": [[3.743, 9.258, 7.38], [5.415, 3.935, 11.164], [0.996, 9.025, 6.538], [1.375, 2.69, 11.482], [5.669, 6.847, 7.546], [3.729, 0.395, 7.593], [1.188, 6.043, 6.219], [9.689, 3.949, 5.988], [8.948, 6.676, 13.683], [3.975, 7.072, 11.684], [4.142, 9.781, 17.037], [8.664, 0.286, 9.099], [1.652, 7.263, 10.269], [1.682, 4.076, 10.73], [6.398, 7.084, 8.971], [1.42, 5.65, 14.736], [4.296, 1.621, 11.001], [5.574, 3.896, 12.833], [0.313, 4.463, 9.954], [9.262, 0.323, 10.638], [9.031, 2.824, 13.41], [1.21, 2.903, 14.008], [3.985, 4.706, 6.34], [8.255, 8.938, 14.627], [1.606, 1.842, 12.855], [5.349, 4.508, 5.414], [6.988, 3.467, 7.248], [5.942, 7.334, 14.543], [0.604, 0.6, 12.695], [10.188, 5.199, 8.653], [9.614, 4.097, 7.615], [9.833, 8.943, 12.469], [8.946, 6.193, 8.938], [3.477, 3.138, 6.579], [1.82, 5.251, 11.861], [4.702, 2.614, 8.66], [4.628, 1.119, 12.529], [1.706, 7.268, 14.525], [4.434, 3.028, 10.196], [4.295, 1.884, 7.276], [7.875, 9.961, 15.87], [2.595, 9.152, 6.231], [4.532, 5.652, 7.591], [8.241, 4.316, 5.282], [0.747, 9.041, 8.149], [3.06, 3.905, 9.957], [2.408, 6.816, 11.656], [8.354, 9.113, 8.893], [1.681, 7.532, 12.922], [8.18, 1.117, 6.244], [0.695, 7.567, 5.872], [9.844, 1.242, 8.253], [0.072, 10.287, 6.05], [0.232, 5.026, 5.401], [1.187, 9.723, 10.568], [2.716, 5.594, 5.815], [6.854, 4.629, 6.097], [5.634, 1.477, 6.464], [7.288, 1.22, 8.655], [5.157, 10.12, 12.614], [9.772, 1.103, 6.602], [9.493, 8.199, 13.859], [5.046, 8.304, 7.043], [3.22, 8.6, 8.773], [7.575, 7.696, 11.061], [7.907, 7.536, 9.493], [6.85, 6.189, 6.606], [1.705, 8.662, 9.43], [0.929, 5.877, 7.83], [10.278, 2.436, 5.804], [10.45, 10.147, 11.553], [7.044, 1.832, 7.159], [1.03, 6.536, 17.157], [2.975, 3.028, 20.705], [7.872, 2.874, 14.91], [1.726, 6.52, 22.291], [5.829, 4.774, 22.715], [3.911, 6.377, 17.084], [2.673, 10.009, 18.531], [0.58, 4.77, 22.718], [1.727, 3.022, 22.291], [9.509, 1.531, 19.087], [8.224, 3.021, 20.706], [4.245, 1.0, 19.05], [5.687, 2.247, 13.188], [9.638, 8.27, 21.187], [6.976, 3.022, 22.292], [1.765, 1.353, 18.638], [2.674, 3.129, 18.531], [0.582, 8.27, 22.712], [4.389, 8.274, 21.187], [5.504, 10.024, 20.902], [1.514, 4.738, 18.801], [7.482, 6.04, 15.17], [3.065, 7.869, 15.136], [0.582, 1.272, 22.714], [8.223, 6.525, 20.705], [6.765, 1.322, 18.337], [1.636, 8.247, 18.873], [4.806, 7.988, 16.159], [3.023, 4.775, 22.664], [5.324, 4.865, 17.466], [0.252, 6.518, 20.902], [6.598, 4.317, 15.941], [8.899, 2.793, 16.825], [9.316, 7.999, 18.976], [5.659, 10.201, 18.452], [6.842, 4.614, 18.742], [0.254, 3.022, 20.901], [2.973, 10.021, 20.704], [3.938, 3.426, 16.924], [9.639, 4.77, 21.188], [1.213, 3.277, 16.785], [4.078, 4.779, 19.115], [0.029, 8.317, 17.378], [6.588, 9.343, 16.707], [8.274, 1.276, 22.663], [1.725, 10.02, 22.289], [8.012, 6.419, 18.56], [1.242, 9.898, 17.06], [8.949, 6.644, 16.753], [9.639, 1.273, 21.188], [5.831, 1.272, 22.717], [6.975, 6.523, 22.29], [7.994, 2.773, 18.636], [3.024, 8.272, 22.662], [2.554, 6.441, 18.647], [3.023, 1.274, 22.657], [4.455, 8.492, 19.099], [8.27, 4.773, 22.66], [4.389, 4.773, 21.188], [9.354, 4.855, 18.788], [8.274, 8.273, 22.664], [8.223, 10.024, 20.706], [10.421, 4.838, 17.035], [5.503, 3.023, 20.903], [2.974, 6.523, 20.705], [5.832, 8.275, 22.714], [9.192, 9.911, 16.817], [0.25, 10.021, 20.902], [7.578, 0.927, 15.298], [4.391, 1.272, 21.186], [6.977, 10.022, 22.293], [5.502, 6.524, 20.9], [4.252, 4.409, 13.585], [6.428, 6.673, 17.099], [0.294, 8.118, 14.946], [5.775, 8.049, 12.312], [3.137, 1.395, 13.247], [10.206, 4.569, 13.366], [9.197, 4.644, 15.278], [0.056, 1.266, 17.228], [2.82, 3.922, 15.049], [6.918, 4.605, 13.466]]}, "structure_after_r2SCAN": {"cell_angstrom": [10.5, 10.5, 28.0], "elements": "Si O Si O Si O Si Si O O O Si O Si O O O Si O O O O Si O Si O O O O Si O O O O O O Si Si Si Si Si O O O O O Si O O O O O O O O O Si O O O Si Si O O O Si O Si O O Si Si O O Hf Hf O O Hf O Hf O O O O Hf Hf O Hf O Hf O O Hf O O O O O Hf O Hf O O O O Hf O O O O Hf O O Hf O O Hf Hf O O Hf O Hf Hf O Hf O O O Hf O O O Hf O O O O O O Hf Hf O O O O Ho O Ho O Ho Ho O", "tags": "0101000011111101111111011001100100101110100001111000001000010100110100101212211221211221122211122111212111112212111122111222121212212212221212221111111111", "positions_angstrom": [[3.743, 9.258, 7.38], [5.348, 3.984, 11.044], [0.996, 9.025, 6.538], [1.423, 2.569, 11.272], [5.669, 6.847, 7.546], [3.729, 0.395, 7.593], [1.188, 6.043, 6.219], [9.689, 3.949, 5.988], [8.795, 6.618, 13.393], [3.925, 7.088, 11.559], [3.926, 9.797, 16.677], [8.657, 0.29, 9.078], [1.599, 7.212, 10.156], [1.66, 4.026, 10.639], [6.398, 7.084, 8.971], [1.216, 5.631, 14.464], [4.19, 1.684, 10.983], [5.462, 3.961, 12.689], [0.245, 4.438, 9.964], [9.259, 0.357, 10.596], [8.873, 2.813, 13.056], [1.022, 2.985, 13.73], [3.985, 4.706, 6.34], [8.018, 8.871, 14.282], [1.529, 1.843, 12.723], [5.349, 4.508, 5.414], [6.988, 3.467, 7.248], [5.731, 7.308, 14.295], [0.571, 0.56, 12.647], [10.188, 5.199, 8.653], [9.614, 4.097, 7.615], [9.776, 8.898, 12.264], [8.946, 6.193, 8.938], [3.477, 3.138, 6.579], [1.832, 5.191, 11.768], [4.702, 2.614, 8.66], [4.535, 1.179, 12.502], [1.502, 7.243, 14.311], [4.356, 3.061, 10.141], [4.295, 1.884, 7.276], [7.663, 9.911, 15.529], [2.595, 9.152, 6.231], [4.532, 5.652, 7.591], [8.241, 4.316, 5.282], [0.747, 9.041, 8.149], [3.007, 3.938, 9.807], [2.37, 6.767, 11.535], [8.356, 9.119, 8.865], [1.575, 7.525, 12.721], [8.18, 1.117, 6.244], [0.695, 7.567, 5.872], [9.844, 1.242, 8.253], [0.072, 10.287, 6.05], [0.232, 5.026, 5.401], [1.214, 9.723, 10.536], [2.716, 5.594, 5.815], [6.854, 4.629, 6.097], [5.634, 1.477, 6.464], [7.288, 1.22, 8.655], [5.05, 10.175, 12.564], [9.772, 1.103, 6.602], [9.303, 8.139, 13.59], [5.046, 8.304, 7.043], [3.22, 8.6, 8.773], [7.538, 7.746, 11.033], [7.908, 7.55, 9.48], [6.85, 6.189, 6.606], [1.703, 8.65, 9.41], [0.929, 5.877, 7.83], [10.278, 2.436, 5.804], [10.439, 10.139, 11.471], [7.044, 1.832, 7.159], [0.761, 6.441, 16.835], [2.692, 2.95, 20.318], [7.705, 2.832, 14.552], [1.443, 6.442, 21.904], [5.546, 4.696, 22.328], [3.65, 6.223, 16.689], [2.423, 9.932, 18.143], [0.297, 4.693, 22.331], [1.444, 2.944, 21.904], [9.227, 1.442, 18.704], [7.942, 2.944, 20.318], [3.973, 0.98, 18.677], [5.621, 2.321, 13.111], [9.355, 8.192, 20.8], [6.694, 2.944, 21.905], [1.488, 1.258, 18.293], [2.44, 3.007, 18.154], [0.299, 8.193, 22.325], [4.106, 8.196, 20.8], [5.221, 9.946, 20.515], [1.26, 4.626, 18.436], [7.298, 6.002, 14.883], [2.811, 7.884, 14.971], [0.299, 1.195, 22.327], [7.94, 6.447, 20.318], [6.476, 1.347, 17.886], [1.404, 8.164, 18.496], [4.59, 7.933, 15.92], [2.74, 4.698, 22.276], [5.089, 4.768, 17.122], [-0.031, 6.441, 20.515], [6.45, 4.26, 15.659], [8.742, 2.765, 16.478], [9.046, 7.929, 18.62], [5.411, 10.211, 18.075], [6.582, 4.544, 18.423], [-0.029, 2.945, 20.514], [2.69, 9.944, 20.317], [3.739, 3.31, 16.574], [9.356, 4.692, 20.801], [1.016, 3.169, 16.448], [3.81, 4.697, 18.741], [-0.206, 8.24, 17.048], [6.37, 9.318, 16.364], [7.991, 1.198, 22.276], [1.442, 9.943, 21.902], [7.75, 6.34, 18.219], [1.0, 9.827, 16.698], [8.699, 6.558, 16.426], [9.356, 1.195, 20.8], [5.548, 1.194, 22.33], [6.692, 6.445, 21.903], [7.758, 2.733, 18.25], [2.741, 8.194, 22.275], [2.294, 6.329, 18.262], [2.74, 1.196, 22.27], [4.215, 8.413, 18.665], [7.988, 4.696, 22.273], [4.106, 4.696, 20.801], [9.095, 4.766, 18.452], [7.991, 8.195, 22.276], [7.94, 9.946, 20.319], [10.194, 4.708, 16.718], [5.22, 2.945, 20.516], [2.691, 6.445, 20.318], [5.549, 8.197, 22.327], [8.974, 9.834, 16.472], [-0.033, 9.944, 20.514], [7.439, 0.879, 14.944], [4.108, 1.194, 20.799], [6.694, 9.945, 21.905], [5.22, 6.447, 20.513], [4.152, 4.473, 13.438], [6.16, 6.623, 16.824], [0.068, 8.061, 14.706], [5.685, 8.124, 12.184], [3.058, 1.491, 13.239], [10.01, 4.582, 13.062], [9.022, 4.592, 14.94], [-0.184, 1.181, 16.887], [2.621, 3.952, 14.786], [6.83, 4.657, 13.226]]}, "notes_on_the_results": {"known_limit": "Where our DFT code holds a lanthanide's 4f shell in the core, it uses pslibrary's PAW files with an added f projector. That projector was set by agreement with VASP, so a repeat in VASP isn't wholly independent. "}, "run_times": ["melt and quench of 2 cells with the learned potential PET-MAD, 64 runs (154 atoms): 1,901 to 5,498 s each on 4 vCPUs (AMD EPYC, Intel Xeon).", "r²SCAN relaxation in our DFT code, 128 runs (154 atoms): 103 to 530 s each on 16 vCPUs (AMD EPYC, Intel Xeon).", "HSE06 single point in our DFT code, 4 runs (154 atoms): 610 to 1,066 s each on 16 vCPUs (AMD EPYC, Intel Xeon)."]}